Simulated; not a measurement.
{"formula": "Na4CoO3", "space_group": "Cc", "property": "orbital make-up of the electronic states", "method": {"name": "r²SCAN+U (U = 2.3 eV on Co), with Löwdin's projections of the states", "program": "our DFT code", "known_error": "In our tests on eleven compounds of Cr to Ni, VASP's U, which acts on other orbitals than our DFT code's, gave the d states 1 to 9 points more of the valence edge, in one made the lowest empty state another band's, and moved the d states' centre up by up to 0.4 eV and the anion's p down by up to 0.6 in the five where those were compared, while another choice of orbitals often changes a share by 10 to 60% of itself."}, "notes": ["Our DFT code projects the states on free atoms' orbitals, made orthogonal by Löwdin's method, and our own script averages over energy, so counts and shares are approximate.", "A shell's centre is the mean energy of the middle 80% of its filled states, over all its element's atoms, and its marks are the means around their 10% and 90% points. Its count includes its share of the bonds, so a formally empty shell has one too.", "What a shell has below the lowest energy that is counted, as in the 2s bands of N, O and F, is left out, so its count can be short.", "Energies are from the valence-band top, and states are counted down to −12 eV. A shell may have gaps between its marks, so its centre is a mean and needn't be a level. Weight in a distant band can pull a mark far out, and the centre too.", "The U lowers the filled states of the shell that it acts on and raises the empty ones, so these figures depend on its size.", "The shares of the highest filled and the lowest empty state are means over any states that are degenerate with them. Those within 0.3 eV can differ, since a flatter band nearby can outweigh that state.", "The remaining notes are on the crystal's structure and ground state.", "In our tests on oxides, the gap in r²SCAN with a U missed measured ones by 0.5 eV on average, and was about as often too wide as too narrow.", "r²SCAN+U can choose the wrong magnetic order, or give one to a crystal that really has none."], "caution": "Some of these results are doubtful; see the notes after them.", "values": {"filled_shells": {"Co 3d": {"electrons_per_atom": 7.2, "centre_eV": -2.96, "lower_mark_eV": -5.1, "upper_mark_eV": -0.2}, "O 2p": {"electrons_per_atom": 5.3, "centre_eV": -2.03, "lower_mark_eV": -3.7, "upper_mark_eV": -0.5}}, "shares_within_0.3_eV_of_the_valence_band_top_percent": {"O 2p": 56, "Co 3d": 40, "the rest": 4}, "shares_within_0.3_eV_of_the_conduction_band_bottom_percent": {"Co 3d": 15, "O 2p": 7, "the rest": 78}, "shares_of_the_highest_filled_state_percent": {"Co 3d": 51, "O 2p": 46, "the rest": 2}, "shares_of_the_lowest_empty_state_percent": {"Co 3d": 16, "O 2p": 4, "the rest": 80}}, "structure": {"cell": {"a": 10.946, "b": 5.721, "c": 8.092, "beta": 113.69}, "sites": [["Na", "4a", 0, 0.1555, 0], ["Na", "4a", 0.0966, 0.3417, 0.6856], ["Na", "4a", 0.1968, 0.2122, 0.4044], ["Na", "4a", 0.2729, 0.3355, 0.0889], ["Co", "4a", 0.3693, 0.1459, 0.8056], ["O", "4a", 0.0333, 0.4917, 0.395], ["O", "4a", 0.2014, 0.0051, 0.6629], ["O", "4a", 0.3193, 0.4488, 0.8476]], "relaxed_in": "r²SCAN+U (U = 2.3 eV on Co)", "starting_structure": "a measured one from the Crystallography Open Database"}, "ground_state": {"method": "r²SCAN+U", "program": "our DFT code", "energy_above_hull_meV_per_atom": 0, "magnetic_order": "antiferromagnetic"}, "notes_on_the_results": {"notes": ["The rest of the states lies in shells that aren't named, such as most elements' outer s, or in no orbital, as between the atoms. At the conduction-band bottom it is so large that the named shells are a poor description. Most metals' empty p shells aren't projected on, so their neighbours' counts and shares take in part of that weight.", "The remaining notes are on the crystal's structure and ground state.", "The crystal's relaxation began in space group P1 with 16 atoms in the primitive cell, and ended within 0.03 Å of the higher symmetry of space group Cc.", "The electrons with a U may settle in several states, and this is the lowest that a search found in this cell."]}, "run_times": {"this_property": ["Our DFT code, r²SCAN+U single point with density of states (32 atoms, 60 k-points, 480-point k-mesh for the density of states, spin-polarised): 9.3 min on 16 vCPUs (AMD EPYC)."]}}